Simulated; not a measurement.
{"material": "amorphous Sb₁₀Si₇Te₈₃", "family": "chalcogenide glasses", "design": {"Ge": 0, "As": 0, "Sb": 10, "Si": 7, "Ga": 0, "chalcogens": {"Te": 100}}, "nominal_atomic_percent": {"Sb": 10, "Si": 7, "Te": 83.0}, "method": "One small cell of this glass, which a learned potential quenched from the melt. r²SCAN-D3 in the DFT code relaxed the atoms without spin, in a cell whose volume the potential had set, and HSE06 was run on the result. A gap lies between a cell's highest filled and lowest empty levels at Γ. The gap without tail states leaves about four orbitals per hundred atoms out of each band. The formation energy is from the elements' crystals, with no correction. The quench is many orders of magnitude faster than any real melt's, and the glass has no hydrogen or pores, so a deposited film may be denser or lighter. This composition may crystallise or unmix when it is really melted. In tests r²SCAN-D3 lowered the potential's resting cells by 20 to 75 meV/atom, so the potential's structures are approximate. No glass with Sb and without Ge was compared with measurements. In such selenides this potential has given Sb four Se at 2.72 Å, where measured Ge–Ga–Sb–Se glasses have three at 2.58 Å, so this network may be its artefact.", "check_against_measurements": "None of these values has been checked against measurements.", "atoms_in_the_cell": {"Sb": 8, "Si": 6, "Te": 67}, "shows_crystalline_order": false, "formation_energy_ev_per_atom": 0.067, "r2scan_gap_ev": 0.231, "r2scan_gap_without_tail_states_ev": 0.896, "hse06_gap_ev": 0.324, "hse06_gap_without_tail_states_ev": 1.184, "relaxation": {"converged": true, "steps": 17, "energy_change_ev": -2.944, "largest_force_left_ev_per_angstrom": 0.039}, "structure_from_the_learned_potential": {"cubic_cell_side_angstrom": 14.209, "positions_angstrom": {"Sb": [[7.164, 8.728, 7.186], [9.255, 11.414, 10.215], [1.473, 7.371, 5.503], [11.42, 1.467, 13.27], [1.887, 1.623, 2.007], [10.93, 13.78, 2.536], [1.573, 14.067, 7.922], [9.634, 4.318, 1.732]], "Si": [[10.794, 7.522, 13.552], [9.136, 5.651, 8.662], [5.123, 0.714, 5.929], [13.858, 1.964, 10.449], [11.143, 3.345, 9.636], [8.064, 13.347, 4.547]], "Te": [[3.826, 12.782, 13.988], [11.875, 5.681, 0.659], [6.584, 2.638, 5.167], [2.291, 11.208, 11.56], [4.021, 10.77, 1.721], [10.579, 9.632, 0.734], [8.252, 0.536, 2.429], [3.328, 5.298, 14.196], [0.402, 7.538, 12.967], [8.811, 2.58, 13.63], [1.446, 11.966, 3.729], [0.429, 0.421, 12.326], [14.07, 12.377, 10.664], [5.778, 9.961, 12.156], [3.03, 10.25, 6.027], [2.686, 1.125, 5.525], [9.466, 11.402, 3.847], [9.243, 7.877, 9.931], [11.542, 11.353, 8.488], [10.934, 12.973, 14.052], [8.458, 6.948, 12.835], [5.446, 6.432, 3.884], [4.588, 8.77, 8.403], [3.876, 13.161, 9.297], [5.247, 2.503, 11.474], [10.392, 5.221, 4.433], [9.214, 0.026, 6.652], [13.35, 12.832, 5.135], [12.256, 2.215, 1.639], [12.306, 8.895, 4.935], [0.583, 10.568, 7.37], [6.711, 13.805, 12.441], [0.499, 10.176, 13.859], [8.864, 0.005, 10.689], [5.819, 4.217, 13.569], [7.545, 11.623, 8.011], [12.752, 4.026, 11.479], [13.068, 9.446, 2.006], [7.37, 5.758, 6.924], [3.759, 5.783, 6.03], [8.697, 3.644, 10.157], [1.116, 8.968, 9.605], [11.455, 5.055, 7.788], [9.853, 7.897, 3.993], [13.442, 1.449, 5.237], [5.219, 3.461, 2.93], [1.908, 7.647, 2.677], [4.577, 0.805, 1.585], [7.761, 11.406, 13.548], [11.116, 8.736, 7.666], [1.581, 2.507, 8.967], [6.013, 9.187, 4.562], [10.67, 2.006, 5.252], [5.671, 12.642, 4.993], [7.698, 6.459, 1.35], [0.867, 5.038, 2.606], [12.225, 7.969, 11.516], [5.594, 0.944, 8.397], [5.484, 7.218, 10.612], [0.638, 13.329, 1.344], [1.714, 2.922, 13.677], [11.916, 0.986, 9.105], [4.663, 8.594, 0.108], [14.129, 4.884, 5.181], [4.567, 4.639, 9.606], [0.791, 6.345, 8.626], [2.115, 5.364, 10.907]]}}, "structure_relaxed_by_dft": {"cubic_cell_side_angstrom": 14.209, "positions_angstrom": {"Sb": [[7.229, 8.796, 7.596], [9.519, 11.532, 10.022], [1.762, 7.747, 5.516], [11.532, 1.116, 13.153], [1.807, 1.498, 2.065], [10.893, 13.324, 2.336], [1.609, 14.024, 7.879], [9.85, 3.894, 1.585]], "Si": [[10.763, 7.415, 13.685], [9.094, 5.885, 8.88], [5.151, 0.837, 5.925], [14.068, 2.167, 10.386], [11.25, 3.682, 9.949], [8.105, 13.31, 4.491]], "Te": [[3.909, 12.787, 13.8], [11.939, 5.587, 0.736], [6.456, 2.709, 4.848], [2.054, 11.137, 11.199], [4.526, 11.352, 1.808], [10.352, 9.454, 0.931], [8.274, 0.32, 2.277], [3.307, 5.239, 0.061], [0.247, 7.58, 12.987], [9.036, 2.369, 13.449], [1.62, 11.868, 3.338], [0.86, 0.629, 12.148], [14.032, 12.66, 10.609], [5.353, 9.843, 12.457], [3.257, 10.095, 6.006], [2.72, 1.112, 5.486], [9.594, 11.362, 4.192], [9.051, 8.088, 10.155], [11.631, 11.868, 8.003], [10.756, 12.602, 13.645], [8.34, 7.001, 13.138], [5.458, 6.549, 4.025], [4.655, 8.659, 8.876], [3.996, 13.288, 9.266], [4.823, 2.633, 11.351], [10.412, 5.0, 4.653], [8.975, 0.496, 6.489], [13.388, 12.368, 4.871], [12.411, 1.865, 1.522], [12.419, 8.676, 5.135], [0.697, 10.596, 7.302], [6.638, 13.536, 12.162], [0.348, 10.195, 13.81], [8.94, 0.066, 10.599], [5.735, 4.15, 13.436], [7.449, 11.689, 8.201], [13.066, 4.091, 11.686], [12.876, 10.015, 1.885], [7.448, 5.776, 7.065], [3.685, 5.792, 6.061], [8.765, 3.888, 10.43], [1.068, 8.891, 9.472], [11.507, 5.448, 8.158], [10.06, 7.663, 4.063], [13.436, 0.853, 5.512], [4.5, 3.457, 3.015], [1.448, 7.519, 2.656], [4.498, 1.015, 1.383], [7.862, 11.248, 13.13], [11.336, 9.117, 7.656], [1.474, 2.589, 8.549], [6.12, 9.131, 4.848], [10.863, 1.408, 4.628], [5.72, 12.735, 5.034], [7.812, 6.0, 1.51], [0.827, 4.873, 3.138], [12.005, 7.901, 11.549], [5.695, 1.086, 8.348], [5.415, 7.259, 11.143], [0.643, 13.236, 1.17], [1.362, 3.21, 13.976], [11.931, 1.325, 9.225], [4.723, 8.73, 0.7], [13.269, 4.837, 5.198], [4.69, 4.662, 9.444], [0.915, 6.07, 8.182], [2.321, 5.706, 10.54]]}}, "run_times": ["a learned potential's quench at 0.5 K/ps in LAMMPS, 4 melts to a run, 4 runs (400 atoms): 3,773 to 4,856 s each on 4 vCPUs (AMD EPYC, Intel Xeon).", "a learned potential's quench of 6 small cells in LAMMPS (81 atoms): 217 s on 4 vCPUs (AMD EPYC).", "r²SCAN-D3 relaxation, 6 runs (79 to 81 atoms): 189 to 1,057 s each on 16 vCPUs (AMD EPYC, Intel Xeon).", "r²SCAN-D3 single point, 6 runs (79 to 81 atoms): 9 to 27 s each on 16 vCPUs (AMD EPYC, Intel Xeon).", "HSE06 single point, 6 runs (79 to 81 atoms): 24 to 91 s each on 16 vCPUs (AMD EPYC, Intel Xeon)."]}